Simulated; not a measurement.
{"formula": "BiMnO(AsO4)", "space_group": "P-1", "property": "surface energy and band edges", "of": {"face": "(0 0 1)", "termination": "half a plane of O, with Mn at 0.82 Å beneath it as cut"}, "method": {"name": "r²SCAN+U (U = 1.7 eV on Mn) on a slab, with HSE06 for the band edges that are marked so", "program": "dft", "known_error": "Magnets with a gap are untested, and on ten faces of other crystals ionisation energies were on average 0.8 eV too low in r²SCAN and 0.4 eV off in HSE06, and up to 1.7 and 1.1 too low. No slab in those tests had a U."}, "notes": ["The slab was started in the crystal's magnetic order, and no other was tried at the face.", "The band edges are the crystal's own, and leave out the face's states in the gap.", "The moments are sizes, for each element's outermost atoms, however deep those lie. Each is within a sphere whose radius is about 0.4 of its atom's shortest bond, so a change in that bond at the face changes the value by that alone.", "The cut leaves half of one plane on each side, and a face that ends in a whole plane can have very different values.", "The cut breaks 11.4 Mn–O (2.18 to 2.32 Å) and 5.7 Bi–O (2.25 Å) bonds per nm², for the two new faces together.", "With a U, the d or f electrons at a face may have several states, and no other was sought.", "The slab is bare and stoichiometric. A learned potential (PET-OMat) chose its cut and starting positions, from which r²SCAN+U relaxed it, with its middle held. A reconstruction may have been missed.", "The remaining notes are on the crystal's structure and ground state.", "In our tests on oxides of divalent Mn or Ni, the gap in r²SCAN with a U was mostly too narrow, by up to 1.8 eV.", "With spin–orbit coupling a gap in r²SCAN+U is usually too narrow, so it needn't be nearer the real one than the gap without.", "r²SCAN+U can choose the wrong magnetic order, or give one to a crystal that really has none."], "caution": "The crystal's structure or ground state is in some doubt; see the notes after the results.", "values": {"surface_energy_J_per_m2": 0.8, "ionisation_energy_eV": 6.09, "electron_affinity_eV": 3.36, "ionisation_energy_hse06_eV": 6.72, "electron_affinity_hse06_eV": 3.09, "gap_at_face_eV": 2.62, "empty_surface_states_below_conduction_bottom_eV": 0.11, "tensile_surface_stress_averaged_over_directions_N_per_m": -0.5, "outer_atoms_move_out_from_slab_middle_A": {"O": 0.05}, "moment_within_spheres_of_topmost_atoms_μB": {"Mn": 3.97}, "their_moment_within_spheres_in_the_crystal_μB": {"Mn": 4.22}}, "structure": {"cell": {"a": 5.383, "b": 6.922, "c": 6.917, "alpha": 109.42, "beta": 96.45, "gamma": 109.05}, "sites": [["Bi", "2i", 0.0881, 0.027, 0.2565], ["Mn", "2i", 0.3269, 0.7159, 0.8669], ["As", "2i", 0.3489, 0.6193, 0.3224], ["O", "2i", 0.0967, 0.3752, 0.2828], ["O", "2i", 0.2218, 0.7245, 0.1637], ["O", "2i", 0.2637, 0.0469, 0.003], ["O", "2i", 0.3679, 0.407, 0.7397], ["O", "2i", 0.429, 0.7917, 0.5819]], "relaxed_in": "r²SCAN+U (U = 1.7 eV on Mn)", "starting_structure": "a calculated one from the Materials Project", "slab": {"atoms": 96, "thickness_A": 19.0, "surface_cell": {"a": 6.92, "b": 10.77, "gamma": 71.0}}}, "ground_state": {"method": "r²SCAN+U", "program": "dft", "energy_above_hull_meV_per_atom": 0, "magnetic_order": "antiferromagnetic"}, "notes_on_the_results": {"notes": ["The values leave out spin–orbit coupling, which takes the crystal's gap from 2.73 to 2.49 eV, and can move both band edges.", "Another cut of this face gives 0.72 J/m².", "The remaining notes are on the crystal's structure and ground state.", "The ground state's band edges weren't searched for again with spin–orbit coupling, so its gap with that may be too wide."]}, "run_times": {"this_property": ["The learned potential PET-OMat, first guess at the structure, which DFT may not use (32 atoms): 17 s on 4 vCPUs (AMD EPYC).", "The learned potential PET-OMat, screening and relaxations of candidate slabs, 4 runs: from 1.9 min (at most 96 atoms, 1 face) to 7.3 min (at most 96 atoms, 11 faces) on 16 vCPUs, summing to 17 min.", "r²SCAN+U relaxation in a fixed cell, 8 runs (spin-polarised, cell with vacuum): from 59 s (64 atoms, 4 k-points, 8 steps) to 5.8 min (160 atoms, 6 k-points, 7 steps) on 16 vCPUs (AMD EPYC), summing to 19 min.", "r²SCAN+U single point, 15 runs (spin-polarised): from 17 s (32 atoms, 24 k-points) to 2.8 min (160 atoms, 6 k-points, cell with vacuum) on 16 vCPUs (AMD EPYC), summing to 15 min.", "r²SCAN+U single point with band energies, 5 runs (spin-polarised): from 14 s (32 atoms, 18 k-points, bands at 1 k-point) to 6.7 min (160 atoms, 6 k-points, bands at 17 k-points, cell with vacuum) on 16 vCPUs (AMD EPYC), summing to 16 min.", "HSE06 single point with band energies (32 atoms, 18 k-points, bands at 3 k-points, spin-polarised): 2.2 min on 16 vCPUs (Intel Xeon).", "HSE06 single point, 4 runs (spin-polarised, cell with vacuum): from 3.1 min (64 atoms, 4 k-points) to 3.7 min (96 atoms, 2 k-points) on 16 vCPUs (AMD EPYC), summing to 14 min.", "Together these used 22 vCPU-hours.", "These runs were for 4 cuts of its faces together."]}}